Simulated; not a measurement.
{"formula": "Cu5AlGe", "space_group": "P4/mmm", "property": "electric field gradients and quadrupole couplings", "method": {"name": "r²SCAN", "program": "dft", "known_error": "In our tests on 74 crystals, 83 quadrupole couplings of various elements lay typically 10% from the measured ones, and within 25% four times in five, though small ones can be far off."}, "notes": ["The gradients are for atoms at rest. Vzz is the tensor's principal value of largest size. A coupling is the size of eQVzz/h, for the isotope's tabulated quadrupole moment Q (Stone, IAEA, INDC(NDS)-0833, 2021). A site's number counts its element's sites in the structure's order."], "caution": "Some of these results are doubtful; see the notes after them.", "values": {"sites": {"Cu1": {"Vzz_1e21_V_per_m2": 0.38, "asymmetry": 0.0, "Vzz_axis": "along c", "isotope": "63Cu", "quadrupole_coupling_size_MHz": 2.04, "highest_NQR_line_MHz": 1.02}, "Cu2": {"Vzz_1e21_V_per_m2": 1.04, "asymmetry": 0.48, "Vzz_axis": "along c", "isotope": "63Cu", "quadrupole_coupling_size_MHz": 5.53, "highest_NQR_line_MHz": 2.87}, "Al": {"Vzz_1e21_V_per_m2": -1.04, "asymmetry": 0.0, "isotope": "27Al", "quadrupole_coupling_size_MHz": 3.69, "highest_NQR_line_MHz": 1.11}, "Ge": {"Vzz_1e21_V_per_m2": 7.08, "asymmetry": 0.0, "isotope": "73Ge", "quadrupole_coupling_size_MHz": 33.6, "highest_NQR_line_MHz": 5.59}}}, "structure": {"cell": {"a": 3.854, "c": 6.245}, "sites": [["Cu", "1a", 0, 0, 0], ["Cu", "4i", 0, 0.5, 0.2667], ["Al", "1c", 0.5, 0.5, 0], ["Ge", "1b", 0, 0, 0.5]], "relaxed_in": "r²SCAN", "starting_structure": "a calculated one from the Alexandria database"}, "ground_state": {"method": "r²SCAN", "program": "dft", "energy_above_hull_meV_per_atom": 102, "magnetic_order": "none"}, "notes_on_the_results": {"notes": ["At Cu1, a coarser mesh of k-points changes the gradient by 18%.", "At Cu2, a coarser mesh of k-points changes the gradient by 6%.", "By Löwdin's projections, Cu1's d orbitals hold 9.75 electrons, and dxy + dx²−y² − (dxz + dyz)/2 − dz² is −0.02, with z along the axis of Vzz; Cu2's d orbitals hold 9.73 electrons, and dxy + dx²−y² − (dxz + dyz)/2 − dz² is +0.01, with z along the axis of Vzz. These counts move charge from anions to cations, so they compare only between sites with like neighbours, and to about 0.03 electron. A positive imbalance makes Vzz more positive, but uneven p orbitals, which aren't counted, often outweigh it.", "At Al and Ge, a coarser mesh of k-points may change the gradient by up to a quarter, or by 0.04 × 10²¹ V/m² where it is small."]}, "run_times": {"this_property": ["r²SCAN single point with electric field gradients (7 atoms, 4,050 k-points): 12 s on 16 vCPUs (Intel Xeon).", "r²SCAN single point with electric field gradients (7 atoms, 1,960 k-points): 25 s on 4 vCPUs (Intel Xeon).", "r²SCAN single point (7 atoms, 968 k-points): 22 s on 4 vCPUs (Intel Xeon).", "Together these used 6.3 vCPU-minutes."]}}